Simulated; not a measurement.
{"formula": "Sr2Sn2Bi", "space_group": "Cmmm", "property": "optical response and colour of a metal", "method": {"name": "r²SCAN+rVV10", "program": "dft", "known_error": "In our tests on 21 metals, its reflectance near 633 nm missed the measured one by 4 percentage points in the median, but by 19 to 28 in copper, TiN and AuAl₂, and in an earlier test by 38 in VN."}, "notes": ["The spectrum is that of independent particles, without local fields or spin–orbit coupling. The free electrons' damping isn't calculated, but taken as 0.1 eV. The transitions between bands are smeared by 0.1 eV, and their lifetimes, which would smooth peaks and dips, are left out.", "A reflectance is a flat surface's at normal incidence, and the colour is that of its mirror reflection in daylight. They and ε are means over polarisations. The film is free-standing and has that mean ε, and the sunlight is AM1.5G. The sphere is far smaller than the wavelength, and a value for a range is a mean over photon energy.", "The lowest plasmon is taken as the first energy at which ε₁ rises through zero with an ε₂ under 2, or under 5 if that zero is sharp. The strongest peak of energy loss can lie far higher. Over 8 eV ε₁ often grazes zero, so the plasmon can be many eV wide, and another zero could have counted. Its energy hasn't been tested against measurement."], "values": {"unscreened_plasma_energy_of_free_electrons_eV": 3.57, "least_unscreened_plasma_energy_over_polarisations_eV": 2.53, "polarisation_of_plasmon_and_onset": "along b", "lowest_plasmon_eV": 10.95, "interband_onset_eV": null, "reflectance_percent": {"450 nm": 47, "550 nm": 50, "633 nm": 44, "650 nm": 43}, "permittivity_at_633_nm": {"ε1": 9.8, "ε2": 16}, "interband_ε2": {"0.5 eV": 18, "0.75 eV": 16, "1 eV": 16, "1.25 eV": 13, "1.5 eV": 12, "2 eV": 17, "3 eV": 13, "5 eV": 5.4}, "colour_CIELAB": {"L*": 75, "a*": -4, "b*": 2, "C*": 4}, "sunlight_absorbed_by_an_opaque_piece_percent": 53, "daylight_through_a_10_nm_film_percent": 23, "width_of_hyperbolic_range_eV": 0.14, "absorption_of_a_small_sphere_in_water_um2_per_um3": {"400 to 700 nm": 11, "700 to 1350 nm": 8.1}, "mean_interband_ε2_from_800_to_2500_nm": 15}, "structure": {"cell": {"a": 4.526, "b": 15.905, "c": 4.6}, "sites": [["Sr", "4i", 0, 0.122, 0], ["Sn", "4j", 0, 0.3039, 0.5], ["Bi", "2c", 0.5, 0, 0.5]], "relaxed_in": "r²SCAN+rVV10", "starting_structure": "a calculated one from the Alexandria database"}, "ground_state": {"method": "r²SCAN+rVV10", "program": "dft", "energy_above_hull_meV_per_atom": 63, "magnetic_order": "none"}, "notes_on_the_results": {"notes": ["The free electrons' plasma energy is 3.57 eV (2.5 along a, 4.2 along b and 3.7 along c). The plasmon is given for light polarised along b, where the crystal conducts best. That polarisation's ε₁ first rises through zero at 0.91 eV, but with an ε₂ of 38 that is too damped to count as a plasmon. The lowest zero that is sharp, or has little loss, is the plasmon at 10.95 eV.", "Up to 8 eV, the mean ε₂ of the transitions between bands has a local peak of 20 at 2.2 eV. For light polarised along b, the ε₂ of the transitions between bands is already over 1 at 0.3 eV, the lowest energy that is looked at, so no onset is given. A clear window, in which it stays under 1 just above the plasmon, is looked for only where the plasmon lies under 5 eV.", "At 633 nm, by axis, ε is 20 + 12i along a, 0.19 + 32i along b and 8.9 + 3.6i along c. Depending on the polarisation, it reflects 45% along a, 61% along b and 27% along c, a contrast of 34 points.", "Between 0.5 and 5 eV, a small sphere of it in water absorbs with its most prominent peak at 1.13 eV, where its cross-section for each volume is 14 μm² per μm³ and ε is −3.1 + 3.6i for the polarisation that absorbs most. By 5 eV that cross-section has risen further, to 102. The sphere's plasmon needs ε₁ near −3.5 and a small ε₂.", "From 0.96 eV to 1.10 eV the crystal is hyperbolic: ε₁ is negative for one polarisation and positive for another, and in both larger in size than ε₂. The loss matters least at 1.08 eV, where ε is 9.8 + 8.2i along a, −2.1 + 35i along b and −4.5 + 3.8i along c. Its lower end is set by the positive ε₁, and just beyond it ε is 8.5 + 8.5i along a. Its upper end is set by the negative ε₁, and just beyond it ε is −3.6 + 3.6i along c.", "The remaining notes are on the crystal's structure and ground state.", "Another structure of this formula, one from Alexandria in space group P4/mbm, lies 5 meV per atom below the crystal."]}, "run_times": {"this_property": ["r²SCAN+rVV10 single point with independent-particle optics (5 atoms, 400 k-points, 100-point k-mesh for the optics, 87 bands, k·p interpolation between the k-points): 81 s on 4 vCPUs (Intel Xeon)."]}}